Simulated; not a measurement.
{"material": "amorphous Zn₃₃In₂₉Ga₂₈Si₁₀ oxide", "family": "amorphous oxide semiconductors", "design": {"base": "Zn", "second": "In", "second_percent": 29, "third": "Ga", "third_percent": 28, "fourth": "Si", "fourth_percent": 10}, "nominal_atomic_percent": {"Ga": 11.74, "In": 12.16, "O": 58.07, "Si": 4.19, "Zn": 13.84}, "method": "One cell of this glass, which learned potentials quenched from the melt and DFT then relaxed. One cell's values scatter about the glass's. Springs kept the hot anions from pairing. So fast a quench leaves more disorder than a real glass has, and the composition may really crystallise or unmix. VASP then calculated the cells in r²SCAN+rVV10 at one k-point, without spin. A cell counts as relaxed if no force is over 0.15 eV/Å. A learned potential proposes how the ions follow a strain or a field, and directions in which it slides are pinned. That can leave one cell's modulus a fifth too high. The moduli are Voigt's averages, an upper bound. Neighbours are counted within 1.32 times the cation's usual distance to its three nearest anions, and their means are over the cations. The mean bond length averages each kind of bond's median. The formation energy is from the elements' crystals and molecules, whose runs had their own cutoff and k-meshes, with no correction. The electrons' responses are plain r²SCAN's. ε∞ is from our DFT code, by perturbation theory on a 3×3×3 mesh, with the cells as VASP had relaxed them. The ions' part of κ is VASP's, with Born charges from a finite field at one k-point. The spectrum is VASP's, of independent electrons on a 3×3×3 mesh, with the empty bands raised by HSE06's shift. Tauc's line is fitted where α is 30,000 to 200,000 per cm, and no gap is given where it ends well below the cells' lowest transitions. The index is at 633 nm, from our DFT code's ε∞, with that spectrum's dispersion.", "check_against_measurements": {"summary": "Against measurements on dense films and bulk glasses of oxides and oxynitrides, this method's mean error, and its root-mean-square error in a change, were: density 1% low and 5% (45 cases); Young's modulus 18% low and 21% (29 cases); index 1% high and 3% (34 cases); dielectric constant κ 3% low and 37% (76 cases); Tauc gap 13% low and 23% (31 cases, and 1 with no value). Over amorphous materials of all sorts, they were 1% high and 2% for 50 bond lengths, and 1% high and 13% for 53 coordination numbers. No formation energy or thermal conductivity was compared. Those cases had ε∞ from VASP's finite field at one k-point, so the index and κ with our DFT code's ε∞ haven't been compared with measurements.", "properties": {"density": {"bar": "met", "least_change_taken_as_resolved": "12%"}, "Young's modulus": {"bar": "missed, with an error in a change of 21% (23% among films), against a bar of 11% and 64% for predicting no change", "least_change_taken_as_resolved": "26%"}, "refractive index": {"bar": "missed, with an error in a change of 4.1% among films, against a bar of 3.5% and 19% for predicting no change", "least_change_taken_as_resolved": "7%"}, "dielectric constant κ": {"bar": "missed, with an error in a change of 37% (45% among films), against a bar of 15% and 90% for predicting no change", "least_change_taken_as_resolved": "57%"}, "mean bond length": {"bar": "missed, with an error in a change of 2.7% among films, against a bar of 2% and 22% for predicting no change", "least_change_taken_as_resolved": "4%"}, "mean coordination number": {"bar": "missed, with an error in a change of 13% (15% among films), against a bar of 10% and 69% for predicting no change", "least_change_taken_as_resolved": "17%"}}}, "atoms_in_the_cell": {"Ga": 12, "In": 12, "O": 60, "Si": 5, "Zn": 14}, "density_g_per_cm3": 5.522, "youngs_modulus_gpa": 88.504, "mean_coordination": 4.674, "mean_bond_length_angstrom": 1.979, "formation_energy_ev_per_atom": -1.941, "static_dielectric_constant": 13.393, "refractive_index": 1.981, "bulk_modulus_gpa": 75.37, "shear_modulus_gpa": 33.928, "electronic_dielectric_constant": 3.784, "hse06_gap_between_levels_at_gamma_ev": 2.897, "failures": [], "structure_from_the_learned_potential": {"cubic_cell_side_angstrom": 10.885, "positions_angstrom": {"Ga": [[4.547, 5.007, 6.787], [6.146, 10.276, 8.141], [9.915, 5.259, 8.921], [3.897, 5.889, 0.786], [8.563, 4.815, 1.37], [5.504, 1.474, 2.918], [10.212, 8.426, 8.503], [2.921, 9.635, 7.977], [8.984, 10.111, 6.46], [8.067, 10.384, 3.292], [1.977, 3.599, 9.958], [7.12, 1.517, 5.876]], "In": [[1.34, 0.626, 6.012], [9.232, 5.169, 5.315], [1.681, 4.474, 5.671], [7.165, 7.217, 7.643], [2.259, 6.472, 8.92], [1.572, 0.587, 9.977], [7.106, 1.669, 0.432], [0.736, 10.36, 2.267], [3.852, 7.953, 5.834], [7.476, 3.677, 8.411], [2.407, 2.129, 2.572], [6.906, 6.936, 3.909]], "O": [[7.728, 10.74, 5.118], [9.266, 4.34, 7.413], [2.323, 0.568, 1.199], [9.72, 0.189, 2.917], [2.84, 8.972, 2.565], [0.149, 8.35, 2.1], [6.818, 5.618, 9.069], [10.289, 8.771, 6.661], [8.492, 5.544, 3.2], [5.905, 5.054, 3.767], [2.854, 10.053, 5.807], [5.063, 8.295, 4.053], [4.531, 10.868, 3.631], [10.14, 0.597, 5.974], [3.586, 5.556, 2.552], [9.035, 3.108, 4.772], [7.84, 6.636, 5.738], [4.988, 1.807, 1.095], [3.381, 2.116, 9.536], [6.103, 10.842, 9.895], [7.418, 3.394, 1.631], [0.924, 5.97, 1.804], [0.956, 2.669, 6.333], [9.549, 10.083, 8.939], [5.611, 0.863, 6.952], [7.52, 9.318, 7.388], [8.205, 6.485, 0.556], [9.169, 6.917, 8.56], [0.787, 5.094, 9.528], [3.696, 4.698, 5.089], [1.23, 0.94, 3.831], [8.1, 1.886, 7.353], [6.203, 2.698, 9.711], [5.707, 5.891, 0.624], [3.216, 10.03, 9.861], [4.7, 9.335, 7.472], [5.093, 9.248, 1.484], [7.887, 8.556, 3.053], [2.21, 7.196, 4.824], [2.845, 4.983, 7.522], [6.932, 0.463, 2.199], [2.365, 7.927, 7.448], [1.589, 10.877, 7.989], [1.221, 3.856, 3.501], [2.864, 7.203, 0.039], [10.197, 3.872, 1.562], [6.515, 7.945, 9.873], [8.907, 4.199, 10.113], [8.543, 9.515, 0.495], [1.806, 3.514, 1.042], [4.181, 3.001, 3.181], [3.503, 4.71, 10.269], [5.664, 3.654, 7.168], [8.961, 1.169, 10.615], [0.635, 2.381, 9.635], [5.249, 6.683, 6.707], [0.706, 7.905, 9.565], [0.173, 5.826, 5.885], [6.328, 2.22, 4.409], [0.099, 10.451, 0.193]], "Si": [[4.409, 9.339, 2.961], [0.797, 4.388, 2.018], [9.471, 10.507, 10.496], [6.815, 6.475, 10.474], [4.366, 4.591, 3.606]], "Zn": [[4.799, 2.277, 8.202], [10.056, 2.78, 10.753], [4.328, 0.585, 10.625], [10.129, 1.636, 4.12], [7.435, 3.649, 3.584], [9.12, 8.012, 1.673], [3.349, 8.978, 0.544], [6.616, 9.389, 0.28], [1.733, 7.277, 3.036], [0.74, 7.389, 0.466], [4.774, 3.381, 10.775], [0.787, 7.67, 5.99], [4.541, 10.881, 5.632], [9.918, 2.503, 6.799]]}}, "structure_relaxed_by_dft": {"cubic_cell_side_angstrom": 10.835, "positions_angstrom": {"Ga": [[4.585, 4.973, 6.796], [6.118, 10.281, 8.113], [9.922, 5.263, 8.903], [3.781, 5.866, 0.808], [8.513, 4.779, 1.301], [5.472, 1.485, 2.915], [10.169, 8.403, 8.423], [2.926, 9.55, 7.918], [8.94, 10.122, 6.463], [8.043, 10.352, 3.3], [2.057, 3.524, 9.874], [7.142, 1.611, 5.856]], "In": [[1.378, 0.574, 5.91], [9.206, 5.066, 5.312], [1.693, 4.444, 5.676], [7.127, 7.197, 7.596], [2.289, 6.425, 8.883], [1.526, 0.566, 9.804], [7.029, 1.562, 0.387], [0.758, 10.297, 2.234], [3.812, 7.876, 5.758], [7.496, 3.641, 8.404], [2.455, 2.088, 2.489], [6.895, 6.904, 3.901]], "O": [[7.683, 10.732, 5.112], [9.289, 4.264, 7.434], [2.364, 0.529, 1.106], [9.698, 0.185, 2.902], [2.78, 8.939, 2.562], [0.129, 8.295, 2.063], [6.775, 5.581, 9.037], [10.203, 8.72, 6.576], [8.459, 5.495, 3.157], [5.853, 5.079, 3.707], [2.874, 9.966, 5.703], [5.031, 8.252, 4.03], [4.5, 10.83, 3.614], [10.129, 0.62, 5.939], [3.498, 5.596, 2.583], [8.891, 3.055, 4.735], [7.814, 6.535, 5.722], [4.941, 1.884, 1.124], [3.254, 2.032, 9.351], [6.038, 10.829, 9.887], [7.191, 3.455, 1.497], [0.831, 5.886, 1.75], [1.043, 2.612, 6.325], [9.531, 10.088, 8.847], [5.615, 0.916, 6.94], [7.497, 9.287, 7.393], [8.115, 6.497, 0.561], [9.107, 6.898, 8.54], [0.836, 5.06, 9.513], [3.693, 4.747, 5.113], [1.248, 0.94, 3.754], [8.13, 1.823, 7.389], [6.168, 2.734, 9.689], [5.643, 5.804, 0.623], [3.217, 9.998, 9.756], [4.71, 9.316, 7.377], [5.041, 9.186, 1.481], [7.845, 8.525, 3.052], [2.153, 7.117, 4.772], [2.892, 4.879, 7.57], [6.908, 0.469, 2.196], [2.376, 7.835, 7.383], [1.486, 10.683, 7.868], [1.196, 3.843, 3.521], [2.822, 7.199, 0.031], [10.073, 3.734, 1.643], [6.368, 7.91, 9.836], [8.906, 4.234, 10.142], [8.486, 9.462, 0.435], [1.71, 3.427, 1.026], [4.125, 3.041, 3.21], [3.577, 4.587, 10.324], [5.74, 3.628, 7.109], [8.92, 1.178, 10.567], [0.59, 2.379, 9.488], [5.23, 6.674, 6.697], [0.704, 7.858, 9.479], [0.166, 5.761, 5.953], [6.277, 2.259, 4.389], [0.106, 10.402, 0.169]], "Si": [[4.355, 9.302, 2.954], [0.73, 4.306, 2.032], [9.429, 10.468, 10.418], [6.748, 6.459, 10.422], [4.309, 4.621, 3.614]], "Zn": [[4.787, 2.341, 8.232], [10.054, 2.757, 10.721], [4.207, 0.726, 10.594], [10.09, 1.658, 4.106], [7.358, 3.667, 3.506], [9.058, 7.978, 1.656], [3.298, 9.003, 0.517], [6.548, 9.347, 0.293], [1.675, 7.196, 2.986], [0.702, 7.331, 0.426], [5.293, 3.751, 0.247], [0.751, 7.619, 5.938], [4.585, 10.8, 5.64], [10.017, 2.408, 6.985]]}}, "run_times": ["r²SCAN response to a field in our DFT code, 4 runs (100 to 103 atoms): 26 to 30 s each on one H100."]}